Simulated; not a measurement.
{"series": "Ir on Si's site in different crystals", "what_changes": "the host, in order of its band gap", "about": "These values are gathered from the members' own records, and the series may have further members that aren't given here. A pair of members is compared in the methods that have both. The methods disagree on it if two put it in opposite orders, each by more than any stated margin, and it's otherwise too close to tell if one is within that margin. Signs are counted likewise. A percentage is null where the mean size is within the margin. Agreement between methods doesn't show that they're right.", "quantities": [{"quantity": "the donor level, at which it stops being positive, in eV below the conduction-band bottom", "methods_and_checks": ["Each member is one guest atom in a supercell at one k-point, corrected for the cell's size, and usually by a larger cell in r²SCAN, which in narrow gaps has four. With VASP its structures were searched for in PBEsol and relaxed in r²SCAN, with rVV10 where that is named. The hybrids HSE06 and DD-RSH-CAM, in our DFT code, start mainly from those and from each other's, and r²SCAN's levels are set against HSE06's band edges, so the three aren't independent. Spin–orbit coupling is left out. Where an element has several sites, members may be on different ones. A value that isn't settled is left out, and the members' own records have further doubts. On 104 measured levels r²SCAN was 14% of the gap off on average, which passed our mark. It missed on 3d metals on a site and in Ge. On 105 measured levels HSE06 was 13% of the gap off on average, which passed our mark. It missed on 3d metals on a site, on interstitials and in Ge. On 98 measured levels DD-RSH-CAM was 16% of the gap off on average, which passed our mark. It missed on 3d metals on a site, on interstitials, in Ge, on single acceptors, on interstitial hydrogen and on 3d metals. The tests of the method as it's run here weren't blind: the calculation, and our rules for which values count, were refined after results on those cases had been seen, though nothing was fitted to them. In earlier blind tests against measurement, all three passed our mark on hydrogen and missed it on single donors, and r²SCAN passed it on 3d metals and missed it on single acceptors. A level in the gap is never negative, so the tally of signs says nothing here."], "members": [{"member": "GeSi3 (P-4m2)", "r²SCAN": 0.41, "HSE06": 0.46, "DD-RSH-CAM": 0.4}, {"member": "GeSi (F-43m)", "r²SCAN": 0.63, "HSE06": 0.67, "DD-RSH-CAM": 0.59}, {"member": "Si (Fd-3m)", "r²SCAN": 0.51, "HSE06": 0.59, "DD-RSH-CAM": 0.52}, {"member": "SiC (F-43m)", "r²SCAN": 0.22, "HSE06": 0.37, "DD-RSH-CAM": 0.43}, {"member": "SiC (P6_3mc)", "r²SCAN": 1.22, "HSE06": 1.38, "DD-RSH-CAM": 1.42}, {"member": "Si2CN4 (Aea2)", "r²SCAN": 4.23, "HSE06": 4.38, "DD-RSH-CAM": 5.44}, {"member": "Si3N4 (P6_3/m)", "r²SCAN": 3.97, "HSE06": 4.15, "DD-RSH-CAM": 4.76}, {"member": "ZrSiO4 (I4_1/amd)", "r²SCAN": 4.12, "HSE06": 4.27, "DD-RSH-CAM": 5.07}, {"member": "Si3N4 (P31c)", "note": "It has no larger supercell.", "r²SCAN": 3.83, "HSE06": 3.98, "DD-RSH-CAM": 4.62}, {"member": "Si2ON2 (Cmc2_1)", "r²SCAN": 4.49, "HSE06": 4.65, "DD-RSH-CAM": 5.48}, {"member": "HfSiO4 (I4_1/amd)", "note": "It has no larger supercell.", "r²SCAN": 4.96, "HSE06": 5.04, "DD-RSH-CAM": 5.9}, {"member": "SiO2 (P3_221)", "r²SCAN": 5.33, "HSE06": 5.42, "DD-RSH-CAM": 7.05}], "agreement": {"margin": 0.05, "all methods": {"on_each_member's_sign": {"agree": 12, "disagree": 0}, "on_each_pair's_order": {"agree": 64, "disagree": 0, "too_close_to_tell": 2}}, "HSE06 against r²SCAN": {"on_each_member's_sign": {"agree": 12, "disagree": 0}, "on_each_pair's_order": {"agree": 66, "disagree": 0}, "mean_difference": 0.12, "mean_absolute_difference_as_percent_of_the_mean_size": 4.2, "mean_absolute_difference_in_changes_between_members_as_percent_of_their_mean_size": 2.4}, "DD-RSH-CAM against r²SCAN": {"on_each_member's_sign": {"agree": 12, "disagree": 0}, "on_each_pair's_order": {"agree": 64, "disagree": 0, "too_close_to_tell": 2}, "mean_difference": 0.647, "mean_absolute_difference_as_percent_of_the_mean_size": 23.2, "mean_absolute_difference_in_changes_between_members_as_percent_of_their_mean_size": 28.4}}}, {"quantity": "the acceptor level, at which it turns negative, in eV above the valence-band top", "methods_and_checks": ["Each member is one guest atom in a supercell at one k-point, corrected for the cell's size, and usually by a larger cell in r²SCAN, which in narrow gaps has four. With VASP its structures were searched for in PBEsol and relaxed in r²SCAN, with rVV10 where that is named. The hybrids HSE06 and DD-RSH-CAM, in our DFT code, start mainly from those and from each other's, and r²SCAN's levels are set against HSE06's band edges, so the three aren't independent. Spin–orbit coupling is left out. Where an element has several sites, members may be on different ones. A value that isn't settled is left out, and the members' own records have further doubts. On 104 measured levels r²SCAN was 14% of the gap off on average, which passed our mark. It missed on 3d metals on a site and in Ge. On 105 measured levels HSE06 was 13% of the gap off on average, which passed our mark. It missed on 3d metals on a site, on interstitials and in Ge. On 98 measured levels DD-RSH-CAM was 16% of the gap off on average, which passed our mark. It missed on 3d metals on a site, on interstitials, in Ge, on single acceptors, on interstitial hydrogen and on 3d metals. The tests of the method as it's run here weren't blind: the calculation, and our rules for which values count, were refined after results on those cases had been seen, though nothing was fitted to them. In earlier blind tests against measurement, all three passed our mark on hydrogen and missed it on single donors, and r²SCAN passed it on 3d metals and missed it on single acceptors. A level in the gap is never negative, so the tally of signs says nothing here."], "members": [{"member": "GeSi3 (P-4m2)", "r²SCAN": 0.81, "HSE06": 0.71, "DD-RSH-CAM": 0.69}, {"member": "GeSi (F-43m)", "r²SCAN": 0.91, "HSE06": 0.82, "DD-RSH-CAM": 0.78}, {"member": "Si (Fd-3m)", "r²SCAN": 1.07, "HSE06": 0.95, "DD-RSH-CAM": 0.94}, {"member": "SiC (F-43m)", "note": "None was found in r²SCAN and HSE06.", "DD-RSH-CAM": 2.39}, {"member": "SiC (P6_3mc)", "r²SCAN": 2.45, "HSE06": 2.33, "DD-RSH-CAM": 2.45}, {"member": "Si2CN4 (Aea2)", "r²SCAN": 2.74, "HSE06": 2.54, "DD-RSH-CAM": 3.35}, {"member": "Si3N4 (P6_3/m)", "r²SCAN": 2.92, "HSE06": 2.75, "DD-RSH-CAM": 3.21}, {"member": "ZrSiO4 (I4_1/amd)", "r²SCAN": 3.87, "HSE06": 3.75, "DD-RSH-CAM": 4.62}, {"member": "Si3N4 (P31c)", "note": "It has no larger supercell.", "r²SCAN": 3.39, "HSE06": 3.2, "DD-RSH-CAM": 3.82}, {"member": "Si2ON2 (Cmc2_1)", "r²SCAN": 3.49, "HSE06": 3.29, "DD-RSH-CAM": 4.15}, {"member": "HfSiO4 (I4_1/amd)", "note": "It has no larger supercell.", "r²SCAN": 3.92, "HSE06": 3.85, "DD-RSH-CAM": 4.78}, {"member": "SiO2 (P3_221)", "r²SCAN": 4.47, "HSE06": 4.31, "DD-RSH-CAM": 6.05}], "agreement": {"margin": 0.05, "all methods": {"on_each_member's_sign": {"agree": 11, "disagree": 0}, "on_each_pair's_order": {"agree": 53, "disagree": 1, "too_close_to_tell": 1}}, "r²SCAN against DD-RSH-CAM": {"on_each_member's_sign": {"agree": 11, "disagree": 0}, "on_each_pair's_order": {"agree": 53, "disagree": 1, "too_close_to_tell": 1}, "mean_difference": -0.436, "mean_absolute_difference_as_percent_of_the_mean_size": 16.0, "mean_absolute_difference_in_changes_between_members_as_percent_of_their_mean_size": 29.0}, "HSE06 against DD-RSH-CAM": {"on_each_member's_sign": {"agree": 11, "disagree": 0}, "on_each_pair's_order": {"agree": 54, "disagree": 1}, "mean_difference": -0.576, "mean_absolute_difference_as_percent_of_the_mean_size": 18.6, "mean_absolute_difference_in_changes_between_members_as_percent_of_their_mean_size": 29.7}}}, {"quantity": "formation energy from the elements at 0 K, with the Fermi level in mid-gap, in eV", "methods_and_checks": ["The guest comes from its element at 0 K, and any atom that it replaces returns to its own, so no compound limits their chemical potentials. The Fermi level is in the middle of HSE06's gap, and each method has its own lowest charge there. The elements have r²SCAN's structures and magnetic orders in each method, but for weak moments and moves worth under 0.05 eV, and any change that r²SCAN found in a larger supercell is added in each. Unless it's noted otherwise, the r²SCAN and rev-vdW-DF2 values are VASP's, shifted by our DFT code's difference from it on single points in r²SCAN. The HSE06 value comes from the same code and supercells as its levels, with no dispersion forces. The rev-vdW-DF2 value comes from single points in VASP on r²SCAN's structures and spins, at each charge within 0.5 eV of the lowest in r²SCAN. HSE06's and rev-vdW-DF2's formation energies haven't been checked against measurements."], "members": [{"member": "GeSi3 (P-4m2)", "note": "The charge in mid-gap is +1 in r²SCAN, 0 in HSE06, +1 in rev-vdW-DF2. HSE06's value rests on elemental Ir, and a hybrid is poorly suited to a metal with partly filled d bands.", "r²SCAN": 0.31, "HSE06": 0.49, "rev-vdW-DF2": 0.4}, {"member": "GeSi (F-43m)", "note": "HSE06's value rests on elemental Ir, and a hybrid is poorly suited to a metal with partly filled d bands.", "r²SCAN": 1.13, "HSE06": 1.18, "rev-vdW-DF2": 1.25}, {"member": "Si (Fd-3m)", "note": "The charge in mid-gap is +1 in r²SCAN, 0 in HSE06, +1 in rev-vdW-DF2. HSE06's value rests on elemental Ir, and a hybrid is poorly suited to a metal with partly filled d bands.", "r²SCAN": 0.47, "HSE06": 0.63, "rev-vdW-DF2": 0.62}, {"member": "SiC (F-43m)", "note": "HSE06's value rests on elemental Ir, and a hybrid is poorly suited to a metal with partly filled d bands.", "r²SCAN": 3.83, "HSE06": 3.92, "rev-vdW-DF2": 3.88}, {"member": "SiC (P6_3mc)", "note": "HSE06's value rests on elemental Ir, and a hybrid is poorly suited to a metal with partly filled d bands.", "r²SCAN": 4.45, "HSE06": 4.56, "rev-vdW-DF2": 4.51}, {"member": "Si2CN4 (Aea2)", "note": "HSE06's value rests on elemental Ir, and a hybrid is poorly suited to a metal with partly filled d bands.", "r²SCAN": 7.25, "HSE06": 6.91, "rev-vdW-DF2": 6.92}, {"member": "Si3N4 (P6_3/m)", "note": "The charge in mid-gap is 0 in r²SCAN, −1 in HSE06, 0 in rev-vdW-DF2. HSE06's value rests on elemental Ir, and a hybrid is poorly suited to a metal with partly filled d bands.", "r²SCAN": 7.94, "HSE06": 7.62, "rev-vdW-DF2": 7.76}, {"member": "ZrSiO4 (I4_1/amd)", "note": "HSE06's value rests on elemental Ir, and a hybrid is poorly suited to a metal with partly filled d bands. The shift of VASP's values is 0.23 eV downwards.", "r²SCAN": 10.13, "HSE06": 9.94, "rev-vdW-DF2": 10.0}, {"member": "Si3N4 (P31c)", "note": "HSE06's value rests on elemental Ir, and a hybrid is poorly suited to a metal with partly filled d bands. It has no larger supercell.", "r²SCAN": 7.37, "HSE06": 7.14, "rev-vdW-DF2": 7.3}, {"member": "Si2ON2 (Cmc2_1)", "note": "The charge in mid-gap is 0 in r²SCAN, −1 in HSE06, 0 in rev-vdW-DF2. HSE06's value rests on elemental Ir, and a hybrid is poorly suited to a metal with partly filled d bands.", "r²SCAN": 8.54, "HSE06": 8.41, "rev-vdW-DF2": 8.3}, {"member": "HfSiO4 (I4_1/amd)", "note": "HSE06's value rests on elemental Ir, and a hybrid is poorly suited to a metal with partly filled d bands. It has no larger supercell.", "r²SCAN": 10.28, "HSE06": 10.17, "rev-vdW-DF2": 10.22}, {"member": "SiO2 (P3_221)", "note": "HSE06's value rests on elemental Ir, and a hybrid is poorly suited to a metal with partly filled d bands. The shift of VASP's values is 0.28 eV downwards.", "r²SCAN": 10.27, "HSE06": 10.31, "rev-vdW-DF2": 9.93}], "agreement": {"margin": 0.1, "all methods": {"on_each_member's_sign": {"agree": 12, "disagree": 0}, "on_each_pair's_order": {"agree": 64, "disagree": 1, "too_close_to_tell": 1}}, "HSE06 against r²SCAN": {"on_each_member's_sign": {"agree": 12, "disagree": 0}, "on_each_pair's_order": {"agree": 65, "disagree": 0, "too_close_to_tell": 1}, "mean_difference": -0.0575, "mean_absolute_difference_as_percent_of_the_mean_size": 2.7, "mean_absolute_difference_in_changes_between_members_as_percent_of_their_mean_size": 4.9}, "rev-vdW-DF2 against r²SCAN": {"on_each_member's_sign": {"agree": 12, "disagree": 0}, "on_each_pair's_order": {"agree": 64, "disagree": 0, "too_close_to_tell": 2}, "mean_difference": -0.0733, "mean_absolute_difference_as_percent_of_the_mean_size": 2.5, "mean_absolute_difference_in_changes_between_members_as_percent_of_their_mean_size": 4.6}}}]}